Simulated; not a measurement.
{"formula": "Na2PtSe2", "space_group": "Cmc2_1", "property": "point defect", "of": {"defect": "interstitial Se"}, "method": {"name": "r²SCAN supercell at one k-point, searched from several starting structures in PBEsol, corrected for its size, and set against HSE06's band edges", "program": "VASP 6.6.1, with our DFT code for the band edges and the permittivity, and pydefect 0.10.1 for the correction"}, "notes": ["Charges from 0 to −2 were calculated, in a supercell of 50 atoms whose images lie 10.7 Å apart. There, at one mean-value k-point, away from Γ, VASP relaxed nine defect structures with PBEsol, and then, with r²SCAN, the best at each charge that the defect held. A relaxation stops, often at its first step in the second functional, once it is predicted to gain under 4 meV more in the first or 8 meV in the second, and that gain is counted. One that runs out of steps may have up to 50 meV left. The size correction (after Kumagai and Oba) uses a static permittivity of 7.9 to 16.2 by axis.", "The remaining notes are on the crystal's structure and ground state.", "The gap in r²SCAN is typically 20 to 30% too narrow, by our tests."], "caution": "Some of these results are doubtful; see the notes after them.", "structure": {"cell": {"a": 3.709, "b": 10.748, "c": 11.309}, "sites": [["Na", "4a", 0, 0.0618, 0], ["Na", "4a", 0, 0.3253, 0.2287], ["Pt", "4a", 0, 0.3632, 0.882], ["Se", "4a", 0, 0.0511, 0.2611], ["Se", "4a", 0, 0.2225, 0.503]], "relaxed_in": "r²SCAN", "starting_structure": "a calculated one from the Materials Project"}, "values": {"host_band_gap_eV": 1.83, "stable_charges": [0], "further_charges_may_be_stable": true, "transition_levels": [], "formation_energy_with_fermi_level_at_valence_band_top_eV": {"0": 1.17, "-2": 5.66}, "formation_energy_with_fermi_level_in_mid_gap_eV": 1.17, "growth_for_these_energies": {"favours_the_defect": "most", "chemical_potentials_from_elements_at_0_K_eV": {"Se": -0.33}, "in_equilibrium_with": ["solid Na₂Se from the Materials Project", "solid PtSe₂ from the Materials Project"]}, "opposite_growth": {"chemical_potentials_from_elements_at_0_K_eV": {"Se": -1.04}, "in_equilibrium_with": ["elemental Pt", "solid Na₂Se from the Materials Project"], "adds_to_formation_energy_eV": 0.71}}, "ground_state": {"method": "r²SCAN", "program": "our DFT code", "energy_above_hull_meV_per_atom": 0, "magnetic_order": "none"}, "notes_on_the_results": {"notes": ["Aligned by the mean electrostatic potential, HSE06's valence-band top lies 0.44 eV below r²SCAN's, and its conduction-band bottom 0.26 eV above r²SCAN's, whose gap is 1.13 eV with the supercell's settings. These values leave out spin–orbit coupling, which narrows the ground state's gap by 0.02 eV. Unless it is said below, a deep level stays put while those edges move, so its depth changes by that edge's shift.", "The defect is neutral at every Fermi level, with no level in the gap. No negative state was found to be stable in the gap (though the crossing (0/−2) lies only 0.42 eV inside the conduction band).", "At a charge of 0, it has 2 Se at 2.50 to 2.70 Å and 3 Na at 2.72 Å, and one Se atom has moved 0.7 Å away from it.", "From its element at 0 K, whatever else that would form, it costs 0.33 eV less.", "No run was made at a positive charge, since the search stops where PBEsol shows no level of the defect's own for more holes, so such a state isn't ruled out.", "At a charge of −2, where it isn't stable, the last carriers may be the band's own, which only so small a cell holds near the defect. Only its likeliest places were calculated, so a lower one may have been missed. Only the nearest neighbours are listed, so longer bonds may be left out.", "The remaining notes are on the crystal's structure and ground state.", "An estimate puts this formula's other structure higher. It rests on a stored DFT result in our DFT code's r²SCAN+rVV10, shifted by a fit to the scale of our DFT code's r²SCAN. Only the shift depends on a structure that a learned potential relaxed."], "on_the_method": {"known_error": "This sort of defect wasn't checked systematically, but donors' levels deeper than 0.1 eV were 0.4 eV from measured ones on average, and anion vacancies' 0.6 eV; formation energies were 0.5 eV off for Schottky and Frenkel pairs, nearly all in halides, and a like calculation of neutral oxygen vacancies was 0.8 eV off."}}, "run_times": {"this_property": ["Our DFT code, r²SCAN single point (10 atoms, 48 k-points): 9 s on 4 vCPUs (AMD EPYC).", "Our DFT code, HSE06 single point with band energies (10 atoms, 96 k-points, bands at 4 k-points): 2.0 min on 16 vCPUs (AMD EPYC).", "Our DFT code, r²SCAN single point with band energies (10 atoms, 96 k-points, bands at 4 k-points): 14 s on 4 vCPUs (AMD EPYC).", "Our DFT code, r²SCAN DFPT Γ-point phonons, permittivity and Born charges with their ground state (10 atoms, 80 k-points, further k-points of its own for the field's response): 51 s on 16 vCPUs (AMD EPYC).", "pydefect, finite-size charge corrections, 5 runs: 2 s each on 4 vCPUs (Intel Xeon), summing to 10 s.", "Its runs, timed or not, include those on the perfect crystal, and any on an element, but not those behind its hull of competing phases."]}}